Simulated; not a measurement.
{"series": "recombinative desorption, as the site changes (reaction: F* + H* → HF(g); crystal: 4H-SiC; face: (0001) with bilayer steps; cover of the other sites: H)", "what_changes": "the site", "about": "These values are gathered from the members' own records, and the series may have further members that aren't given here. A pair of members is compared in the methods that have both. The methods disagree on it if two put it in opposite orders, each by more than any stated margin, and it's otherwise too close to tell if one is within that margin. Signs are counted likewise. A percentage is null where the mean size is within the margin. Agreement between methods doesn't show that they're right.", "quantities": [{"quantity": "the barrier from the lowest earlier minimum on the surface to the saddle, in eV", "methods_and_checks": ["Plane-wave PAW DFT on slabs in the DFT code, with no zero-point terms. A learned potential proposed the structures, r²SCAN+rVV10 converged them, and any other method is a single point on those. This sort of step missed our check against measurements. Against 6 measured barriers to the desorption of H₂ from Si, Ge and diamond, and of HCl and HBr from Ge, with zero-point terms added and the lowest of our mechanisms for each, r²SCAN+rVV10 was off by 0.33 eV on average (15% of their mean size), and too high in 4. On the same structures the error was 0.34 eV (15%) in HSE06-D3(BJ), 0.43 eV (19%) in rev-vdW-DF2, 0.49 eV (21%) in RPBE. Of 8 differences over 0.3 eV between those cases, r²SCAN+rVV10 had the right sign in 8, and was off by 0.63 eV (39%) on average. Most of the references rest on desorption peaks with an assumed prefactor, and are uncertain by about 15%. The largest misses, on diamond, are each for one mechanism. RPBE has no dispersion term, so can put a state that dispersion binds, as it does a large adsorbed molecule, far too high. The methods' agreement is therefore also counted without it."], "members": [{"member": "at an atom of a step's edge and a top atom bonded to it (C–F and Si–H)", "r²SCAN+rVV10": 3.23, "HSE06-D3(BJ)": 3.4, "rev-vdW-DF2": 2.99, "RPBE": 2.98, "ωB97M-V": 3.58}, {"member": "at an atom of a step's edge and the lower terrace's nearest (C–F and Si–H)", "r²SCAN+rVV10": 2.56, "HSE06-D3(BJ)": 2.84, "rev-vdW-DF2": 2.41, "RPBE": 2.43}, {"member": "at two neighbouring atoms of a step's edge (C–F and C–H)", "note": "Its own record lists a doubt.", "r²SCAN+rVV10": 3.17, "HSE06-D3(BJ)": 3.58, "rev-vdW-DF2": 3.04, "RPBE": 2.93}], "agreement": {"margin": 0.03, "all methods but RPBE": {"on_each_member's_sign": {"agree": 3, "disagree": 0}, "on_each_pair's_order": {"agree": 2, "disagree": 1}}, "all methods": {"on_each_member's_sign": {"agree": 3, "disagree": 0}, "on_each_pair's_order": {"agree": 2, "disagree": 1}}, "HSE06-D3(BJ) against r²SCAN+rVV10": {"on_each_member's_sign": {"agree": 3, "disagree": 0}, "on_each_pair's_order": {"agree": 2, "disagree": 1}, "mean_difference": 0.287, "mean_absolute_difference_as_percent_of_the_mean_size": 9.6, "mean_absolute_difference_in_changes_between_members_as_percent_of_their_mean_size": 35.8}, "rev-vdW-DF2 against r²SCAN+rVV10": {"on_each_member's_sign": {"agree": 3, "disagree": 0}, "on_each_pair's_order": {"agree": 2, "disagree": 1}, "mean_difference": -0.173, "mean_absolute_difference_as_percent_of_the_mean_size": 5.8, "mean_absolute_difference_in_changes_between_members_as_percent_of_their_mean_size": 16.4}, "RPBE against r²SCAN+rVV10": {"on_each_member's_sign": {"agree": 3, "disagree": 0}, "on_each_pair's_order": {"agree": 3, "disagree": 0}, "mean_difference": -0.207, "mean_absolute_difference_as_percent_of_the_mean_size": 6.9, "mean_absolute_difference_in_changes_between_members_as_percent_of_their_mean_size": 17.9}}}, {"quantity": "the largest rise on the whole way from the reactants to the products, any desorption included, in eV", "methods_and_checks": ["Plane-wave PAW DFT on slabs in the DFT code, with no zero-point terms. A learned potential proposed the structures, r²SCAN+rVV10 converged them, and any other method is a single point on those. This sort of step missed our check against measurements. Against 6 measured barriers to the desorption of H₂ from Si, Ge and diamond, and of HCl and HBr from Ge, with zero-point terms added and the lowest of our mechanisms for each, r²SCAN+rVV10 was off by 0.33 eV on average (15% of their mean size), and too high in 4. On the same structures the error was 0.34 eV (15%) in HSE06-D3(BJ), 0.43 eV (19%) in rev-vdW-DF2, 0.49 eV (21%) in RPBE. Of 8 differences over 0.3 eV between those cases, r²SCAN+rVV10 had the right sign in 8, and was off by 0.63 eV (39%) on average. Most of the references rest on desorption peaks with an assumed prefactor, and are uncertain by about 15%. The largest misses, on diamond, are each for one mechanism. RPBE has no dispersion term, so can put a state that dispersion binds, as it does a large adsorbed molecule, far too high. The methods' agreement is therefore also counted without it."], "members": [{"member": "at an atom of a step's edge and a top atom bonded to it (C–F and Si–H)", "r²SCAN+rVV10": 3.23, "HSE06-D3(BJ)": 3.4, "rev-vdW-DF2": 2.99, "RPBE": 2.98, "ωB97M-V": 3.58}, {"member": "at an atom of a step's edge and the lower terrace's nearest (C–F and Si–H)", "r²SCAN+rVV10": 2.56, "HSE06-D3(BJ)": 2.84, "rev-vdW-DF2": 2.41, "RPBE": 2.43}, {"member": "at two neighbouring atoms of a step's edge (C–F and C–H)", "note": "Its own record lists a doubt.", "r²SCAN+rVV10": 3.17, "HSE06-D3(BJ)": 3.58, "rev-vdW-DF2": 3.04, "RPBE": 2.93}], "agreement": {"margin": 0.03, "all methods but RPBE": {"on_each_member's_sign": {"agree": 3, "disagree": 0}, "on_each_pair's_order": {"agree": 2, "disagree": 1}}, "all methods": {"on_each_member's_sign": {"agree": 3, "disagree": 0}, "on_each_pair's_order": {"agree": 2, "disagree": 1}}, "HSE06-D3(BJ) against r²SCAN+rVV10": {"on_each_member's_sign": {"agree": 3, "disagree": 0}, "on_each_pair's_order": {"agree": 2, "disagree": 1}, "mean_difference": 0.287, "mean_absolute_difference_as_percent_of_the_mean_size": 9.6, "mean_absolute_difference_in_changes_between_members_as_percent_of_their_mean_size": 35.8}, "rev-vdW-DF2 against r²SCAN+rVV10": {"on_each_member's_sign": {"agree": 3, "disagree": 0}, "on_each_pair's_order": {"agree": 2, "disagree": 1}, "mean_difference": -0.173, "mean_absolute_difference_as_percent_of_the_mean_size": 5.8, "mean_absolute_difference_in_changes_between_members_as_percent_of_their_mean_size": 16.4}, "RPBE against r²SCAN+rVV10": {"on_each_member's_sign": {"agree": 3, "disagree": 0}, "on_each_pair's_order": {"agree": 3, "disagree": 0}, "mean_difference": -0.207, "mean_absolute_difference_as_percent_of_the_mean_size": 6.9, "mean_absolute_difference_in_changes_between_members_as_percent_of_their_mean_size": 17.9}}}, {"quantity": "the reaction energy, in eV", "methods_and_checks": ["Plane-wave PAW DFT on slabs in the DFT code, with no zero-point terms. A learned potential proposed the structures, r²SCAN+rVV10 converged them, and any other method is a single point on those. This sort of step missed our check against measurements. Against 6 measured barriers to the desorption of H₂ from Si, Ge and diamond, and of HCl and HBr from Ge, with zero-point terms added and the lowest of our mechanisms for each, r²SCAN+rVV10 was off by 0.33 eV on average (15% of their mean size), and too high in 4. On the same structures the error was 0.34 eV (15%) in HSE06-D3(BJ), 0.43 eV (19%) in rev-vdW-DF2, 0.49 eV (21%) in RPBE. Of 8 differences over 0.3 eV between those cases, r²SCAN+rVV10 had the right sign in 8, and was off by 0.63 eV (39%) on average. Most of the references rest on desorption peaks with an assumed prefactor, and are uncertain by about 15%. The largest misses, on diamond, are each for one mechanism. RPBE has no dispersion term, so can put a state that dispersion binds, as it does a large adsorbed molecule, far too high. The methods' agreement is therefore also counted without it."], "members": [{"member": "at an atom of a step's edge and a top atom bonded to it (C–F and Si–H)", "r²SCAN+rVV10": 1.44, "HSE06-D3(BJ)": 1.33, "rev-vdW-DF2": 1.37, "RPBE": 0.95, "ωB97M-V": 1.44}, {"member": "at an atom of a step's edge and the lower terrace's nearest (C–F and Si–H)", "r²SCAN+rVV10": 2.05, "HSE06-D3(BJ)": 2.12, "rev-vdW-DF2": 2.12, "RPBE": 1.64}, {"member": "at two neighbouring atoms of a step's edge (C–F and C–H)", "note": "Its own record lists a doubt.", "r²SCAN+rVV10": 2.57, "HSE06-D3(BJ)": 2.66, "rev-vdW-DF2": 2.73, "RPBE": 2.24}], "agreement": {"margin": 0.03, "all methods but RPBE": {"on_each_member's_sign": {"agree": 3, "disagree": 0}, "on_each_pair's_order": {"agree": 3, "disagree": 0}}, "all methods": {"on_each_member's_sign": {"agree": 3, "disagree": 0}, "on_each_pair's_order": {"agree": 3, "disagree": 0}}, "HSE06-D3(BJ) against r²SCAN+rVV10": {"on_each_member's_sign": {"agree": 3, "disagree": 0}, "on_each_pair's_order": {"agree": 3, "disagree": 0}, "mean_difference": 0.0167, "mean_absolute_difference_as_percent_of_the_mean_size": 4.5, "mean_absolute_difference_in_changes_between_members_as_percent_of_their_mean_size": 17.7}, "rev-vdW-DF2 against r²SCAN+rVV10": {"on_each_member's_sign": {"agree": 3, "disagree": 0}, "on_each_pair's_order": {"agree": 3, "disagree": 0}, "mean_difference": 0.0533, "mean_absolute_difference_as_percent_of_the_mean_size": 5.0, "mean_absolute_difference_in_changes_between_members_as_percent_of_their_mean_size": 20.4}, "RPBE against r²SCAN+rVV10": {"on_each_member's_sign": {"agree": 3, "disagree": 0}, "on_each_pair's_order": {"agree": 3, "disagree": 0}, "mean_difference": -0.41, "mean_absolute_difference_as_percent_of_the_mean_size": 20.3, "mean_absolute_difference_in_changes_between_members_as_percent_of_their_mean_size": 14.2}}}]}